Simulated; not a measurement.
{"material": "amorphous B₀.₆Si₀.₄N₁.₁₃ on 3C-SiC", "family": "amorphous insulators on silicon, germanium and other cubic channels", "design": {"channel": "3C-SiC", "host": "B", "guest": "Si", "share": 0.4, "nitrogen": 1}, "what": "band alignment of amorphous B₀.₆Si₀.₄N₁.₁₃ and 3C-SiC(001), as the mean of 10 stacks", "method": "A stack is periodic, with two abrupt interfaces on 3C-SiC(001), and has no native oxide, interlayer, hydrogen or fixed charge. Both of the channel's faces end in Si. The insulator has just enough extra anions to take the electrons of the faces' cut bonds. The insulator was melted and quenched between the faces by the learned potential PET-MAD, with every mass set to 25 u, under restraints that keep the channel whole, its back bonds free of anions, the anions apart and the film unpolarised. Then r²SCAN relaxed it for up to about eight steps at one k-point, with the channel's inner planes held, and lined up the two sides by the potentials at their atoms. The insulator's edges are medians over 4 cells of the glass alone, which PET-MAD quenched and r²SCAN relaxed. They are from PBE0 with 1/ε∞ of exact exchange, in one snapshot of PET-MAD's zero-point and 300 K vibrations. The channel's edges are HSE06's at r²SCAN's lattice, with the valence edge raised as spin–orbit coupling raises r²SCAN's. The code is our DFT code, but for the channel's lattice and spin–orbit shift and the glass's ε∞, which are VASP's. The optical permittivity is from r²SCAN in VASP.", "check_against_measurements": {"summary": "This method failed its check, against internal photoemission from one group on 12 channels and photoemission from seven groups on silicon. Between channels, a change in the insulator's conduction edge over the channel's valence edge was 0.68 eV off (root mean square), where 0.5 was allowed and predicting no change gives 0.70. A change of insulator was 0.69 eV off for electrons, against 0.64, and 0.87 for holes, against 0.92. Without silica, both were about twice as far off as predicting no change. Against internal photoemission, the conduction edges of insulators other than silica lay 0.5 eV too low on silicon, on average, and 0.5 eV too high on germanium. Barriers for holes were 0.7 eV too high on average, and Al₂O₃'s and HfO₂'s on silicon 0.9 to 2.3 eV too high. Nine of the alloy channels weren't compared, SiGe among them. The channel's gap, which the barrier for electrons subtracts, is unchecked, as are the density, the permittivity and the bonds.", "properties": {}}, "caveats": ["The potential feels no long-range field, and it sets where the ions near the interface end up, and so the interface's dipole. Melting eight pairs again in r²SCAN moved their mean barriers by up to 0.7 eV, and the standard errors leave that out.", "A stack has a gap if r²SCAN gives it over 0.3 eV at its one k-point. The others are averaged in, and the mean is unsound if they are the majority.", "By our own rule, a cell is partly crystallised if its cations' strongest Bragg peak is over half a perfect crystal's. Glassy ones have 0.15 to 0.4 of it, and some lie between.", "The hybrid's gaps of these glasses can miss those of real films by about 2 eV either way. Silica's is 9.9 eV against a measured 8.9 (Afanas'ev and Stesmans, 2000)."], "percent_of_stacks_with_a_gap": 60.0, "channel_gap_ev": 2.221, "values": {"electron_barrier_ev": 2.772, "hole_barrier_ev": -0.095, "insulator_gap_ev": 4.898, "density_g_cm3": 2.319, "optical_permittivity": 3.559}, "standard_errors_of_sampling": {"electron_barrier_ev": 0.33, "hole_barrier_ev": 0.244, "insulator_gap_ev": 0.302, "density_g_cm3": 0.09, "optical_permittivity": 0.108}, "standard_deviation_between_stacks_ev": 0.691, "with_the_glass_edges_from": {"r2scan": {"electron_barrier_ev": 2.348, "hole_barrier_ev": -1.072}, "hse06": {"electron_barrier_ev": 2.564, "hole_barrier_ev": -0.434}, "dielectric_dependent_pbe0_at_rest": {"electron_barrier_ev": 3.047, "hole_barrier_ev": 0.138}}, "partly_crystallised_but_counted_with_the_rest": {"stacks": "0 of 10", "cells_of_the_glass": "0 of 4"}, "definitions": "The barrier for holes is the channel's valence edge less the insulator's, and that for electrons is the insulator's conduction edge less the channel's. By our own rule, the glass's valence edge passes over one filled level for every 20 anions, which in oxides usually puts it 0.2 to 0.7 eV under the highest, and with nitrogen can put it further. Its conduction edge passes over up to as many empty levels that are spread over fewer than ten atoms.", "run_times": ["r²SCAN and HSE06 on the channel's crystal in our DFT code (8 atoms): 9 s on 16 vCPUs (AMD EPYC).", "melt, quench and vibrations of the glass with PET-MAD, 6 runs (143 atoms): 1,501 to 4,120 s each on 4 vCPUs (AMD EPYC, Intel Xeon).", "r²SCAN relaxation of the glass in our DFT code, 4 runs (143 atoms): 183 to 341 s each on 16 vCPUs (Intel Xeon).", "levels of the glass in our DFT code, once with HSE06 and twice with dielectric-dependent PBE0, 4 runs (143 atoms): 163 to 369 s each on 16 vCPUs (AMD EPYC, Intel Xeon).", "r²SCAN relaxation of the glass in our DFT code, with no result, 2 runs: 175 to 1,071 s each on 16 vCPUs (AMD EPYC, Intel Xeon).", "melt and quench of the insulator on the channel with PET-MAD, 10 runs (267 atoms): 775 to 1,856 s each on 16 vCPUs (AMD EPYC, Intel Xeon).", "r²SCAN relaxation of the stack in our DFT code, 10 runs (267 atoms): 91 to 273 s each on 16 vCPUs (AMD EPYC, Intel Xeon)."]}